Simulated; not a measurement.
{"formula": "Hf3ZrCo", "space_group": "Cmmm", "property": "orbital make-up of the electronic states", "method": {"name": "r²SCAN, with Löwdin's projections of the states", "program": "our DFT code", "known_error": "In our tests on 61 crystals, our DFT code and VASP agreed within 0.05 eV on a centre and 1 point on a share nine times in ten, but another choice of orbitals often changes a share by 10 to 60% of itself, and typically moves a centre by 0.1 eV, or by 0.3 for an early metal's d and 0.7 for a metal's p."}, "notes": ["Our DFT code projects the states on free atoms' orbitals, made orthogonal by Löwdin's method, and our own script averages over energy, so counts and shares are approximate.", "A shell's centre is the mean energy of the middle 80% of its filled states, over all its element's atoms, and its marks are the means around their 10% and 90% points. Its count includes its share of the bonds, so a formally empty shell has one too.", "Energies are from the Fermi level, and states are counted down to −12 eV, or −17 for Hf 5d and Zr 4d. A shell may have gaps between its marks, so its centre is a mean and needn't be a level. Weight in a distant band can pull a mark far out, and the centre too.", "Densities of states are of both spins, and are converged to about 5%, except beside narrow peaks and in dips. Those at the Fermi level are averaged over about 0.1 eV, so beside a steep edge they take in its tail.", "The rest of the states lies in shells that aren't named, such as most elements' outer s, or in no orbital, as between the atoms. Most metals' empty p shells aren't projected on, so their neighbours' counts and shares take in part of that weight.", "These states are calculated without spin–orbit coupling, which would split Hf 5d.", "The remaining notes are on the crystal's structure and ground state.", "r²SCAN puts the magnetic metals Cr, Fe and Co too low in energy beside many of their compounds, so one that has been made can seem unstable, most of all where that element is among its competing phases."], "values": {"filled_shells": {"Hf 5d": {"electrons_per_atom": 3.1, "centre_eV": -1.94, "lower_mark_eV": -3.7, "upper_mark_eV": -0.4}, "Zr 4d": {"electrons_per_atom": 3.1, "centre_eV": -1.43, "lower_mark_eV": -3.4, "upper_mark_eV": -0.3}, "Co 3d": {"electrons_per_atom": 7.9, "centre_eV": -2.17, "lower_mark_eV": -3.2, "upper_mark_eV": -1.0}}, "states_at_the_fermi_level_per_eV_per_atom": 1.01, "mean_states_per_eV_per_atom_in_ranges_from_the_fermi_level": {"−1.5 to 0 eV": 1.04, "−0.3 to 0 eV": 0.93, "0 to 0.3 eV": 1.03, "0 to 1.5 eV": 1.14}, "shares_at_the_fermi_level_percent": {"Hf 5d": 50, "Zr 4d": 24, "Co 3d": 10, "the rest": 16}, "states_at_the_fermi_level_per_eV_per_atom_of_its_element": {"Hf 5d": 0.83, "Zr 4d": 1.23, "Co 3d": 0.51}}, "structure": {"cell": {"a": 8.909, "b": 13.714, "c": 3.288}, "sites": [["Hf", "2a", 0, 0, 0], ["Hf", "2c", 0.5, 0, 0.5], ["Hf", "8p", 0.1964, 0.3586, 0], ["Zr", "4j", 0, 0.1991, 0.5], ["Co", "4h", 0.2169, 0, 0.5]], "relaxed_in": "r²SCAN", "starting_structure": "a calculated one from the Alexandria database"}, "ground_state": {"method": "r²SCAN", "program": "our DFT code", "energy_above_hull_meV_per_atom": 80, "magnetic_order": "none"}, "notes_on_the_results": {"notes": ["Within 1.5 eV of the Fermi level the density of states, per eV and atom and averaged over about 0.1 eV, is highest (1.35) at −0.95 eV. Within 1.5 eV of the Fermi level it is lowest (0.74) at −0.40 eV."]}, "run_times": {"this_property": ["Our DFT code, r²SCAN single point with density of states (10 atoms, 275 k-points, 1,620-point k-mesh for the density of states): 69 s on 16 vCPUs (Intel Xeon)."]}}